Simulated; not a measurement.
{"formula": "SrPb2SnBr8", "space_group": "P2/m", "property": "spin–orbit splittings at the band edges", "method": {"name": "r²SCAN with spin–orbit coupling", "program": "dft", "known_error": "In our tests on 11 semiconductors with no atom heavier than tellurium, r²SCAN's split-off energies were typically 5% under the measured ones (in Carrier and Wei, arXiv:cond-mat/0403409), while its gaps are usually too narrow, and its spin splittings have had only one test against measurement (Sakano et al., arXiv:1205.3005)."}, "notes": ["The bands, and so the gap, were made self-consistent with spin–orbit coupling, with no atom moved.", "The crystal has an inversion, which with time reversal keeps every level twofold, so no band's spins are split.", "Coordinates of k are in the reciprocal axes of the conventional cell.", "The remaining notes are on the crystal's structure and ground state.", "Without spin–orbit coupling, the gap in r²SCAN+rVV10 of a halide of Tl or Pb is typically about 10% too narrow.", "With spin–orbit coupling a gap in r²SCAN+rVV10 is usually too narrow, so it needn't be nearer the real one than the gap without."], "structure": {"cell": {"a": 6.804, "b": 8.979, "c": 7.061, "beta": 90.19}, "sites": [["Sr", "1a", 0, 0, 0], ["Pb", "2l", 0.5, 0.2529, 0.5], ["Sn", "1b", 0, 0.5, 0], ["Br", "2m", 0.2473, 0, 0.643], ["Br", "2n", 0.2423, 0.5, 0.6509], ["Br", "4o", 0.2518, 0.2554, 0.1444]], "relaxed_in": "r²SCAN+rVV10", "starting_structure": "a calculated one from the Alexandria database"}, "values": {"r²SCAN_gap_without_the_coupling_eV": 2.62, "r²SCAN_gap_with_the_coupling_eV": 2.12, "valence_top_at": "zone-boundary point k = (0, 0.5, 0)", "conduction_bottom_at": "near k = (0.08, 0, 0)", "valence_spin_splitting_meV": 0, "valence_spin_splitting_coefficient_α_eV_Å": 0, "conduction_spin_splitting_meV": 0, "conduction_spin_splitting_coefficient_α_eV_Å": 0}, "ground_state": {"method": "r²SCAN+rVV10", "program": "dft", "energy_above_hull_meV_per_atom": 51, "magnetic_order": "none"}, "notes_on_the_results": {"notes": ["Without the coupling, neither edge is a threefold level that lies clear of the other bands, so no split-off energy is given."]}, "run_times": {"this_property": ["r²SCAN single point, 2 runs (12 atoms): 17 s (24 k-points) and 40 s (96 k-points) on 4 vCPUs (Intel Xeon).", "r²SCAN single point with band energies (12 atoms, 24 k-points, bands at 72 k-points): 20 s on 16 vCPUs (Intel Xeon).", "r²SCAN single point with band energies, 3 runs (12 atoms, 24 k-points): from 27 s (bands at 20 k-points) to 32 s (bands at 30 k-points) on 4 vCPUs (Intel Xeon), summing to 87 s.", "r²SCAN+SOC single point with band energies (12 atoms, 24 k-points, with a search for the band edges over many further k-points): 19 s on 16 vCPUs (Intel Xeon).", "Together these used 20 vCPU-minutes."]}}